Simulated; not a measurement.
{"formula": "BaGeMoO5", "space_group": "C2/c", "property": "band gap", "method": {"name": "HSE06, without phonons or spin–orbit coupling", "program": "our DFT code", "known_error": "In our one test on a magnet of a 4d or 5d metal HSE06's gap was about 2 eV wider than the measured one, and in 44 magnetic insulators of 3d metals it missed by 0.7 eV on average."}, "notes": ["Whether the gap is direct is judged in the zone of the magnetic cell, which is twice as large as the crystal's primitive cell and folds its bands.", "An atomic sphere holds only a third to three quarters of a 4d or 5d ion's spin.", "The remaining notes are on the crystal's structure and ground state.", "In r²SCAN+U, our DFT code puts Mo₂O₃, of which our lists have no measured sample, 0.2 eV per Mo below a mixture of Mo and MoO₂, with the metal at its fitted energy. VASP, whose U acts on other orbitals, puts it 0.1 eV above. So the energy of a reaction in which trivalent Mo changes its valence is unsure by a few tenths of an eV per Mo, which can bear on the energy above the hull.", "The gap in r²SCAN+U may be too narrow, but a U on Mo or W can also open a gap in a crystal that is really a metal.", "r²SCAN+U can choose the wrong magnetic order, or give one to a crystal that really has none."], "caution": "Some of these results are doubtful; see the notes after them.", "structure": {"cell": {"a": 7.055, "b": 9.512, "c": 7.465, "beta": 114.05}, "sites": [["Ba", "4e", 0, 0.3343, 0.25], ["Ge", "4e", 0, 0.6913, 0.25], ["Mo", "4a", 0, 0, 0], ["O", "4e", 0, 0.0495, 0.25], ["O", "8f", 0.0929, 0.2066, 0.6061], ["O", "8f", 0.1937, 0.4231, 0.9084]], "relaxed_in": "r²SCAN+U (U = 2.7 eV on Mo)", "starting_structure": "a calculated one from the Alexandria database"}, "values": {"band_gap_eV": 1.21, "gap_type": "indirect, but nearly direct", "least_direct_gap_eV": 1.23, "sizes_of_the_largest_moments_within_atomic_spheres_μB": {"Mo": 1.04}}, "ground_state": {"method": "r²SCAN+U", "program": "our DFT code", "energy_above_hull_meV_per_atom": 14, "band_gap_eV": 0.85, "magnetic_order": "antiferromagnetic"}, "notes_on_the_results": {"notes": ["HSE06 can hold up moments and open a false gap in a compound of a 4d or 5d metal that is really a metal, as many ruthenates and molybdates are."]}, "run_times": {"this_property": ["Our DFT code, HSE06 single point with band energies, 2 runs (32 atoms, 20 k-points, bands at 11 k-points, spin-polarised): 2.9 to 3.1 min each on 16 vCPUs (Intel Xeon).", "Our DFT code, PBEsol+U single point, 2 runs (32 atoms, 8 k-points, spin-polarised): 17 to 21 s each on 4 vCPUs (Intel Xeon).", "Our DFT code, PBEsol+U search for the lowest filling of the orbitals (32 atoms, 8 k-points, spin-polarised, light settings): 3.0 min on 4 vCPUs (Intel Xeon).", "Together these used 1.8 vCPU-hours."]}}